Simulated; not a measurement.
{"formula": "MnCr2S4", "space_group": "Fd-3m", "property": "relaxed structure and ground state", "method": {"name": "r²SCAN", "program": "VASP 6.6.1", "in_general": "The crystal is relaxed with density functional theory in VASP, a plane-wave PAW code, using r²SCAN, a meta-GGA functional, with spin. DFT starts from a learned potential's guess (PET-MAD or PET-OMat) where that lies near the starting structure, and from the starting structure too where the guess goes far. A few collinear magnetic orders are tried wherever a moment survives, and the relaxation keeps the starting symmetry unless such an order lowers it. All this is at 0 K, for perfectly ordered crystals, without zero-point energy, spin–orbit coupling, a Hubbard U or long-range dispersion forces. VASP gives the energies, forces and stresses, and our own optimiser moves the atoms and the cell, with the stress corrected for the finite cutoff."}, "values": {"volume_Å3_per_atom": 18.45, "density_g_per_cm3": 3.69, "formation_energy_eV_per_atom": -1.119, "cohesive_energy_eV_per_atom": 4.25, "band_gap_eV": 1.47, "least_direct_gap_eV": 1.5, "magnetic_order": "ferrimagnetic", "net_spin_moment_μB_per_formula_unit": 6.0, "largest_atomic_spin_moment_μB": 4.15}, "structure": {"origin_choice": 2, "cell": {"a": 10.11}, "sites": [["Mn", "8a", 0.125, 0.125, 0.125], ["Cr", "16d", 0.5, 0.5, 0.5], ["S", "32e", 0.2613, 0.2613, 0.2613]], "relaxed_in": "r²SCAN", "starting_structure": "a measured one from the Crystallography Open Database", "before_relaxation": {"space_group": "Fd-3m", "origin_choice": 2, "cell": {"a": 10.11}, "sites": [["Mn", "8a", 0.125, 0.125, 0.125], ["Cr", "16d", 0.5, 0.5, 0.5], ["S", "32e", 0.2613, 0.2613, 0.2613]]}}, "measured": ["Measured at an unlisted temperature: a = 10.110 Å (Raccah et al., Journal of Applied Physics, 1966; COD 9012044). The relaxed volume is the same. In the measured cell, the relaxed fractional coordinates put every atom within 0.01 Å of its measured place."], "notes_on_the_results": {"notes": ["Relaxed MnCr₂S₄: space group Fd-3m, 14 atoms in the primitive cell, 18.45 Å³ per atom, 3.69 g/cm³", "Neighbours: Mn has 4 S at 2.39 Å [MnS₄ tetrahedron]. Cr has 6 S at 2.42 Å [CrS₆ octahedron, angles 84 to 96°]. S has 1 Mn at 2.39 Å and 3 Cr at 2.42 Å. The shortest Cr–Cr distance is 3.57 Å.", "Formation energy: −1.119 eV per atom, from antiferromagnetic δ-Mn (space group Im-3m, lower in r²SCAN than its usual form), antiferromagnetic bcc Cr (space group Im-3m) and orthorhombic S₈ (space group Fddd).", "Magnetism: ferrimagnetic, with a net moment of 6.00 μB per formula unit (μ₀M = 0.541 T). Spins are parallel out to 3.57 Å, and opposed in half of the Cr–Mn pairs at 4.19 Å and in all of the Mn–Mn pairs at 4.38 Å. The moments within atomic spheres, whose radii are about 0.4 of each atom's shortest bond and so grow with it, are Mn 4.15 and −4.10; Cr 2.79; S −0.06 μB.", "This is the lowest state found from eight collinear starts. On the structure relaxed from parallel spins, rougher runs with fewer k-points give the states these energies in meV per Mn or Cr atom, by the share of pairs that are opposed: this order (none of Cr–Cr at 3.58 Å and half of Cr–Mn at 4.20 Å), −4.1; parallel, 0; Cr opposed to Mn (none of Cr–Cr at 3.58 Å and all of Cr–Mn at 4.20 Å), +3.3. With each relaxed and with the full k-points, this state lies 5.9 meV per Mn or Cr atom below parallel spins. The list leaves out further states, from +12.5 up.", "Band gap (r²SCAN): 1.47 eV, indirect, from W to X. Both edges belong to the majority spin. The least direct gap within one spin is 1.50 eV, at X."]}, "run_times": {"this_calculation": ["VASP, r²SCAN single point, 11 runs (14 atoms, spin-polarised): from 2.2 min (16 k-points, light settings) to 8.8 min (5×5×5 k-mesh) on 4 vCPUs (AMD EPYC), summing to 43 min.", "The learned potential PET-OMat, finite-difference Hessian to precondition DFT's relaxation, 2 runs (14 atoms): 8 s each on 4 vCPUs (Intel Xeon).", "VASP, r²SCAN relaxation, 2 runs (14 atoms, 3×3×3 k-mesh, spin-polarised): 3.7 min (2 steps) and 5.0 min (3 steps) on 16 vCPUs (AMD EPYC).", "VASP, r²SCAN single point with band energies (14 atoms, 5×5×5 k-mesh, bands at 37 k-points, spin-polarised): 8.1 min on 16 vCPUs (Intel Xeon).", "Together these used 7.4 vCPU-hours."]}}